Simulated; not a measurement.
{"formula": "Mg2B24C", "space_group": "P-4n2", "property": "point defect", "of": {"defect": "C vacancy"}, "method": {"name": "r²SCAN supercell at one k-point, searched from several starting structures in PBEsol, corrected for its size, and set against HSE06's band edges", "program": "VASP 6.6.1, with our DFT code for the band edges and the permittivity, our DFT code for the search for higher spins, and pydefect 0.10.1 for the correction", "known_error": "This sort of defect wasn't checked systematically, but donors' levels deeper than 0.1 eV were 0.4 eV from measured ones on average, and anion vacancies' 0.6 eV; formation energies were 0.5 eV off for Schottky and Frenkel pairs, nearly all in halides, and a like calculation of neutral oxygen vacancies was 0.8 eV off."}, "notes": ["The remaining notes are on the crystal's structure and ground state.", "The gap in r²SCAN is typically 20 to 30% too narrow, by our tests."], "values": {"host_band_gap_eV": 3.39, "stable_charges": [2, 0, -1, -2, -3], "transition_levels": [{"charges": "+2/0", "above_valence_band_eV": 0.88, "below_conduction_band_eV": 2.52}, {"charges": "0/-1", "above_valence_band_eV": 1.18, "below_conduction_band_eV": 2.21}, {"charges": "-1/-2", "above_valence_band_eV": 2.16, "below_conduction_band_eV": 1.23}, {"charges": "-2/-3", "above_valence_band_eV": 2.73, "below_conduction_band_eV": 0.67}], "formation_energy_with_fermi_level_at_valence_band_top_eV": {"+2": 1.35, "+1": 2.33, "0": 3.1, "-1": 4.29, "-2": 6.45, "-3": 9.17, "-4": 12.6}, "formation_energy_with_fermi_level_in_mid_gap_eV": 2.59, "growth_for_these_energies": {"favours_the_defect": "most", "chemical_potentials_from_elements_at_0_K_eV": {"C": -1.56}, "in_equilibrium_with": ["solid Mg₂B₂₅ (structure by analogy)", "solid MgB₇ from the Materials Project"]}, "opposite_growth": {"chemical_potentials_from_elements_at_0_K_eV": {"C": -0.53}, "in_equilibrium_with": ["solid MgB₁₂C₂ from the Materials Project"], "adds_to_formation_energy_eV": 1.03}, "unpaired_electrons": {"+2": 0, "0": null, "-1": 1, "-2": 2, "-3": 1}, "capture_of_a_carrier": {"charge_before": -2, "captures": "hole", "zero_phonon_line_eV": 2.16, "relaxation_energy_eV": 0.34, "mean_phonon_energy_meV": 65, "huang_rhys_factor": null, "classical_barrier_to_nonradiative_capture_eV": null, "emission_peak_if_radiative_eV": 1.82, "emission_width_at_300_K_eV": 0.38}}, "structure": {"cell": {"a": 8.947, "c": 5.077}, "sites": [["Mg", "2a", 0, 0, 0], ["Mg", "2c", 0, 0.5, 0.25], ["B", "8i", 0.0778, 0.2407, 0.9153], ["B", "8i", 0.0797, 0.3252, 0.5985], ["B", "8i", 0.0926, 0.7692, 0.0874], ["B", "8i", 0.0985, 0.6938, 0.4164], ["B", "8i", 0.116, 0.1283, 0.6245], ["B", "8i", 0.2354, 0.2514, 0.4149], ["C", "2b", 0, 0, 0.5]], "relaxed_in": "r²SCAN", "starting_structure": "a calculated one from the Materials Project"}, "ground_state": {"method": "r²SCAN", "program": "our DFT code", "energy_above_hull_meV_per_atom": 0, "magnetic_order": "none"}, "notes_on_the_results": {"notes": ["Charges from +2 to −4 were calculated, in a supercell of 108 atoms whose images lie 10.2 Å apart. There, at one mean-value k-point, away from Γ, VASP relaxed 23 defect structures with PBEsol, and then, with r²SCAN, the best at each charge that the defect held. A relaxation stops, often at its first step in the second functional, once it is predicted to gain under 4 meV more in the first or 8 meV in the second, and that gain is counted. One that runs out of steps may have up to 50 meV left. The size correction (after Kumagai and Oba) uses a static permittivity of 10.2.", "Aligned by the mean electrostatic potential, HSE06's valence-band top lies 0.50 eV below r²SCAN's, and its conduction-band bottom 0.15 eV above r²SCAN's, whose gap is 2.74 eV with the supercell's settings. Unless it is said below, a deep level stays put while those edges move, so its depth changes by that edge's shift.", "The level (+2/0) takes more than one electron at once (negative U), and there the charge +1 lies 0.10 eV higher.", "At a charge of 0, with two unpaired electrons and 43% of the atoms' spin on two B, one B atom nearby moves 1.7 Å towards the site, and then has 5 B at 1.70 to 2.07 Å, while one other B atom moves 1.6 Å towards the site. At a charge of −1, with one unpaired electron and 56% of the atoms' spin on one B, one B atom nearby moves 1.7 Å towards the site, and then has 5 B at 1.72 to 2.06 Å, while one other B atom moves 1.6 Å towards the site. At a charge of +2, its 4 nearest B (at first 1.67 Å away) move about 0.15 Å outwards. At a charge of −2, with two unpaired electrons and 39% of the atoms' spin on two B, one B atom nearby moves 1.7 Å towards the site, and then has 5 B at 1.75 to 1.88 Å, while one other B atom moves 1.6 Å towards the site. At a charge of −3, with one unpaired electron and 52% of the atoms' spin on one B, one B atom nearby moves 1.7 Å, into the empty site, and then has 4 B at 1.72 to 1.76 Å, while one other B atom moves 1.6 Å towards the site.", "Where a closed shell's last filled and first empty orbitals lay close in energy and were at least partly localised, our DFT code relaxed it in r²SCAN both without spin and as a triplet. For the charge of 0, where they lay 0.53 eV apart, the triplet was then relaxed in VASP too, and there it lies 0.13 eV lower than the closed shell, and so takes its place. So the spin at 0 is unsure in r²SCAN. For the charge of −2, where they lay 0.41 eV apart, the triplet was then relaxed in VASP too, and there it lies 0.32 eV lower than the closed shell, and so takes its place. No state with opposed spins and no net moment was sought.", "At a charge of −2 the defect can capture a hole from the valence-band top, which frees 2.16 eV. The atoms then move, and give 0.34 eV to phonons, so the emission peaks at 1.82 eV. Of that relaxation, 0.06 eV is the correction for the cell's size, mostly for the ions' polarisation beyond it. The motion and its forces are only those within the cell. By the forces that set off that motion, the phonons' mean energy is 65 meV. That makes the band 0.35 eV wide at half its height in the cold, and 0.38 eV at 300 K. The classical barrier to capture and the Huang–Rhys factor are too sensitive to the small forces that were left on the initial structure to be given. Any error in HSE06's gap passes into these energies. Stiff modes rule the phonons' mean energy, so a Huang–Rhys factor made from it would be a lower bound. In our tests in GaN, this method's emission peaks were 0.15 to 0.9 eV too low.", "With the Fermi level less than 0.33 eV below the conduction-band bottom its energy is below zero, so it would form until it had pushed the Fermi level back.", "The size correction reaches 3.4 eV, so the energy at a charge of −3 and −4 is less sure. Each charge's spin was chosen in PBEsol, unless a triplet was run as above, and at a k-point that splits degenerate levels, so a higher one may be the true one. At a charge of −3 it has in effect become B on C's site beside a vacancy of B. No barrier to that change was calculated, so a plain vacancy may persist, with other levels. Only the nearest neighbours are listed, so longer bonds may be left out. HSE06 often makes so wide a gap too narrow, by a few tenths of an eV or, in the widest, by over 2 eV, so levels may lie further from one edge or both than is given, and one just inside the true gap may be missed. The edges' error also passes into the formation energies of charged states, and of those with a shallow or localised carrier."]}, "run_times": {"this_property": ["Our DFT code, r²SCAN single point (54 atoms, 24 k-points): 19 s on 4 vCPUs (AMD EPYC).", "Our DFT code, HSE06 single point with band energies (54 atoms, 45 k-points, bands at 1 k-point): 2.7 min on 16 vCPUs (AMD EPYC).", "Our DFT code, r²SCAN single point with band energies (54 atoms, 54 k-points, bands at 4 k-points): 11 s on 16 vCPUs (AMD EPYC).", "Our DFT code, r²SCAN DFPT Γ-point phonons, permittivity and Born charges with their ground state (54 atoms, 54 k-points, further k-points of its own for the field's response): 3.8 min on 16 vCPUs (AMD EPYC).", "pydefect, finite-size charge corrections, 29 runs: 2 to 6 s each on 4 vCPUs, summing to 77 s.", "Our DFT code, r²SCAN relaxation of a supercell's atoms, to compare its spins, 4 runs (107 atoms, 1 k-point): from 13 s (1 step) to 99 s (spin-polarised, 5 steps) on 4 vCPUs (Intel Xeon), summing to 3.4 min.", "Its runs, timed or not, include those on the perfect crystal, and any on an element, but not those behind its hull of competing phases."]}}